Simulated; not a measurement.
{"formula": "AcAgHg2F8", "space_group": "I-4m2", "property": "band gap", "method": {"name": "HSE06, without phonons or spin–orbit coupling, but for the values that name the coupling", "program": "dft", "known_error": "In our tests on 80 compounds of Cu or Ag, HSE06 missed the measured gap by 0.35 eV on average, and was usually too narrow."}, "notes": ["The change that spin–orbit coupling makes to the gap is from HSE06 made self-consistent with it.", "Coordinates of k are in the reciprocal axes of the conventional cell."], "values": {"band_gap_eV": 2.51, "gap_type": "indirect, but nearly direct", "valence_top_at": "zone-boundary point k = (0, 0, 1)", "conduction_bottom_at": "Γ", "least_direct_gap_eV": 2.53, "least_direct_gap_at": "Γ", "band_gap_with_spin_orbit_eV": 2.36, "gap_type_with_spin_orbit": "direct, or nearly so", "least_direct_gap_with_spin_orbit_eV": 2.36}, "structure": {"cell": {"a": 5.744, "c": 11.277}, "sites": [["Ag", "2a", 0, 0, 0], ["Hg", "2b", 0, 0, 0.5], ["Hg", "2c", 0, 0.5, 0.25], ["Ac", "2d", 0, 0.5, 0.75], ["F", "16j", 0.2352, 0.2463, 0.3733]], "relaxed_in": "r²SCAN", "starting_structure": "a calculated one from the Alexandria database"}, "ground_state": {"method": "r²SCAN", "program": "dft", "energy_above_hull_meV_per_atom": 56, "band_gap_eV": 1.01, "band_gap_with_spin_orbit_eV": 0.87, "magnetic_order": "none"}, "run_times": {"this_property": ["HSE06 single point with band energies, 2 runs (12 atoms): 15 s (16 k-points, bands at 1 k-point) and 63 s (75 k-points, bands at 4 k-points) on 16 vCPUs (Intel Xeon).", "HSE06+SOC single point with band energies (12 atoms, 16 k-points, bands at 1 k-point): 94 s on 32 vCPUs (AMD EPYC).", "Together these used 71 vCPU-minutes."]}}